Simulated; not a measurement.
{"formula": "LiMg4Fe2H13", "space_group": "P6_3/mmc", "property": "relaxed structure and formation energy", "method": {"name": "r²SCAN", "program": "dft", "known_error": "On compounds other than oxides and halides in our tests, it missed measured formation enthalpies by 0.06 eV per atom and volumes by 1.6% on average. Its competing phases and elements may have used any of our builds. Put on one zero, their energies agreed within 0.13 meV per atom in nine of ten, but about one magnetic run in fifty ended in another state."}, "notes": ["A learned potential took the relaxation's first steps, and DFT finished it. No distortion of lower symmetry was looked for, except any that an order of spins or orbitals brings, so the crystal may be unstable against one.", "The hull is built from a list of measured and predicted phases of these elements, in the same method. Most of those were relaxed by a learned potential and then loosely by DFT, which in a few left the potential's cell as it was.", "In our tests the cohesive energies of 22 transition metals missed by 0.4 eV per atom on average, and a compound carries its elements' errors in proportion.", "The formation energy leaves out zero-point energy, which matters with so much hydrogen.", "A label such as Mg1 counts that element's sites, in the structure's order.", "Our list of phases has no other structure of this formula, so none was compared.", "The gap in r²SCAN is typically 20 to 30% too narrow, by our tests."], "values": {"formation_energy_eV_per_atom": -0.33, "energy_above_hull_meV_per_atom": 4, "cohesive_energy_eV_per_atom": 2.74, "band_gap_eV": 2.51, "gap_is_direct": true, "least_direct_gap_eV": 2.51, "density_g_per_cm3": 2.44, "volume_Å3_per_atom": 7.8, "magnetic_order": "none", "dimensions_of_bonding": 3, "is_polar": false, "nearest_neighbours_Å": {"Fe–H": 1.55, "Mg–H": 1.83, "Li–H": 2.09}, "neighbours": {"Li": "6 H at 2.09 Å", "Mg1": "10 H (1 at 1.83, 3 at 2.15 and 6 at 2.25 Å)", "Mg2": "12 H (6 at 2.25, 3 at 2.26 and 3 at 2.28 Å) [MgH₁₂ cuboctahedron]", "Fe": "6 H (3 at 1.55 and 3 at 1.56 Å) [FeH₆ octahedron]", "H1": "2 Mg at 1.83 Å (180° apart)", "H2": "1 Fe at 1.55 Å and 4 Mg (1 at 2.15, 2 at 2.25 and 1 at 2.26 Å)", "H3": "1 Fe at 1.56 Å, 1 Li at 2.09 Å and 3 Mg (2 at 2.25 and 1 at 2.28 Å)"}, "shortest_distances_of_other_pairs_Å": {"Li–Fe": 2.62, "Mg–Fe": 2.71, "Mg–Mg": 3.1, "Li–Mg": 3.18}, "lowest_mixture_of_other_formulas": [{"formula": "Mg2FeH6", "space_group": "Fm-3m", "share_of_atoms": 0.9, "formation_energy_eV_per_atom": -0.32, "structure_is_from": "the Materials Project"}, {"formula": "LiH", "space_group": "Fm-3m", "share_of_atoms": 0.1, "formation_energy_eV_per_atom": -0.468, "structure_is_from": "the Materials Project"}], "energy_above_that_mixture_meV_per_atom": 4}, "structure": {"cell": {"a": 4.495, "c": 17.823}, "sites": [["Li", "2c", "1/3", "2/3", 0.25], ["Mg", "4e", 0, 0, 0.1471], ["Mg", "4f", "1/3", "2/3", 0.5525], ["Fe", "4f", "1/3", "2/3", 0.1032], ["H", "2b", 0, 0, 0.25], ["H", "12k", 0.1716, 0.3432, 0.0527], ["H", "12k", 0.4933, 0.9866, 0.1556]], "relaxed_in": "r²SCAN", "before_relaxation": {"source": "a guess, made by putting other elements into another crystal's structure, and relaxing or resizing it with learned potentials", "space_group": "P6_3/mmc", "cell": {"a": 4.528, "c": 17.932}, "sites": [["Li", "2c", "1/3", "2/3", 0.25], ["Mg", "4e", 0, 0, 0.1466], ["Mg", "4f", "1/3", "2/3", 0.5521], ["Fe", "4f", "1/3", "2/3", 0.1033], ["H", "2b", 0, 0, 0.25], ["H", "12k", 0.1728, 0.3456, 0.0529], ["H", "12k", 0.4937, 0.9874, 0.1551]]}}, "notes_on_the_results": {"notes": ["Through its 6 H, Li shares faces with 2 Fe, edges with 6 Mg, and corners with 6 Mg. Through its 10 H, Mg1 shares faces with 3 Mg and 3 Fe, edges with 3 Li, and corners with 10 Mg. Through its 12 H, Mg2 shares faces with 6 Mg and 4 Fe, and corners with 3 Li and 9 Mg. Through its 6 H, Fe shares faces with 1 Li and 7 Mg.", "The formation energy is relative to bcc Li, hcp Mg, ferromagnetic bcc Fe and H₂ molecules.", "The relaxed crystal is itself among the listed phases, one built by analogy with a form of LiMg₄Os₂H₁₃.", "No moments survive from a start with parallel spins.", "The band gap is direct, at M."]}, "run_times": {"relaxation_and_ground_state": ["The learned potential PET-OMat, first guess at the structure, which DFT may not use (40 atoms): 14 s on 4 vCPUs (AMD EPYC).", "r²SCAN single point (40 atoms, 50 k-points, spin-polarised): 21 s on 4 vCPUs (Intel Xeon).", "r²SCAN single point (40 atoms, 243 k-points): 4 s on 16 vCPUs (AMD EPYC).", "r²SCAN relaxation (40 atoms, 50 k-points, 5 steps): 9 s on 16 vCPUs (AMD EPYC).", "r²SCAN single point with band energies, 3 runs (40 atoms, 50 k-points): from 5 s (bands at 17 k-points) to 7 s (bands at 45 k-points) on 16 vCPUs (AMD EPYC), summing to 17 s.", "Together these used 10 vCPU-minutes."]}}